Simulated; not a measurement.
{"material": "amorphous Si₆₈Mg₃₂ oxide", "nominal_atomic_percent": {"Mg": 11.94, "O": 62.69, "Si": 25.37}, "how_its_cells_were_made": "The learned potential PET-MAD-S 1.6 cooled 6 melts of about 100 atoms (starting temperature 3700 to 4300 K) at 82 to 95 K/ps, with its pressure corrected to DFT's, to 45% of their starting temperature, and then to 300 K in a few ps. VASP, in r²SCAN+rVV10 without spin, then relaxed each glass's atoms and volume at 0 K. Springs kept the hot anions from pairing. So fast a quench leaves more disorder than a real glass has, and the composition may really crystallise or unmix.", "cell": "Number 5 of 6. One cell's values scatter about the glass's.", "atoms_in_the_cell": {"Mg": 12, "O": 62, "Si": 25}, "structure": {"method": "A learned potential's quench, last relaxed in r²SCAN+rVV10 by our DFT code.", "cubic_cell_side_angstrom": 10.851, "positions_angstrom": {"Mg": [[4.32, 3.78, 5.34], [5.18, 2.2, 1.22], [1.44, 10.18, 0.03], [5.52, 5.87, 1.47], [2.63, 1.19, 5.82], [6.52, 9.36, 1.1], [6.73, 7.0, 9.82], [10.03, 0.22, 6.12], [10.6, 0.92, 9.31], [5.2, 1.87, 8.04], [7.49, 1.22, 10.28], [6.49, 4.73, 7.0]], "O": [[0.18, 3.79, 6.95], [7.01, 7.32, 1.11], [10.4, 9.25, 7.4], [1.59, 6.08, 10.31], [1.65, 7.42, 3.6], [2.12, 5.09, 7.96], [0.43, 6.0, 1.82], [6.45, 10.54, 5.84], [7.36, 5.96, 8.22], [5.29, 6.65, 3.17], [9.46, 8.03, 0.83], [5.19, 3.9, 8.1], [7.93, 8.66, 6.89], [2.25, 9.33, 7.98], [9.24, 10.01, 4.87], [5.41, 9.01, 7.67], [9.75, 1.5, 7.56], [9.41, 4.86, 9.48], [1.27, 7.99, 6.0], [10.81, 9.41, 2.84], [8.66, 7.89, 3.28], [1.66, 0.62, 9.3], [10.14, 3.78, 0.97], [10.32, 4.11, 3.5], [6.03, 7.94, 5.32], [5.55, 2.63, 10.19], [2.56, 9.86, 3.09], [5.12, 10.19, 2.15], [5.51, 2.22, 5.98], [1.14, 0.88, 1.09], [2.61, 3.13, 6.17], [3.64, 7.04, 5.29], [10.54, 9.94, 10.14], [8.56, 4.02, 7.07], [3.06, 5.89, 1.61], [5.57, 5.3, 5.47], [1.14, 10.74, 6.06], [9.28, 2.21, 10.01], [3.37, 4.09, 10.01], [5.89, 8.73, 10.17], [5.63, 5.44, 10.35], [9.71, 6.61, 7.39], [4.8, 4.0, 1.74], [6.76, 1.35, 3.86], [2.13, 3.42, 1.65], [8.77, 8.16, 9.26], [3.62, 0.8, 7.45], [6.27, 0.36, 8.89], [0.97, 1.91, 3.5], [6.99, 1.48, 1.32], [1.69, 8.22, 1.17], [1.46, 5.48, 5.46], [3.44, 1.34, 2.27], [0.78, 3.57, 9.71], [9.8, 2.23, 5.24], [8.14, 10.26, 2.55], [3.29, 4.3, 3.85], [9.2, 1.77, 2.8], [3.94, 10.27, 9.64], [8.03, 10.19, 10.81], [4.26, 0.45, 4.51], [8.73, 5.64, 2.03]], "Si": [[3.91, 10.75, 2.96], [1.42, 8.75, 2.76], [9.26, 9.4, 3.44], [8.84, 5.39, 8.07], [10.08, 3.58, 10.24], [10.15, 4.9, 2.1], [5.15, 6.69, 4.72], [9.21, 8.15, 7.69], [5.79, 0.93, 5.07], [9.21, 9.16, 10.52], [2.85, 10.76, 8.53], [9.75, 2.88, 6.75], [1.71, 6.54, 1.0], [3.33, 4.38, 2.3], [6.43, 9.02, 6.41], [8.44, 7.22, 1.82], [1.97, 4.69, 9.51], [1.85, 1.88, 2.06], [4.99, 4.09, 9.71], [7.78, 1.01, 2.63], [5.45, 9.83, 9.1], [2.07, 6.92, 5.09], [10.31, 2.5, 3.7], [1.65, 4.35, 6.59], [1.12, 9.31, 6.84]]}}, "density": {"method": "The volume that VASP's r²SCAN+rVV10 gave after the learned potential's quench.", "known_error": "It was 4% from the measured density (root mean square) in 45 oxide glasses and dense films.", "g_per_cm3": 2.58}, "thermal_conductivity": {"method": "Calculated by the harmonic theory of Allen and Feldman, in r²SCAN+rVV10 without spin, by our plane-wave PAW DFT code. That relaxed the cell's atoms again at its volume, to 0.003 eV/Å, and found its force constants by perturbation theory, at 500 eV and Γ. They were interpolated to 4×4×4 wavevectors, with the long-ranged forces of the Born charges. A mode's diffusivity sums its couplings to the others by the heat flux, and we gave that sum's delta function a Gaussian's standard deviation of 1.5 meV, which is four spacings of the lower half of the modes. The modes have Bose–Einstein statistics, and the structure is frozen at every temperature. Anharmonicity, the long free paths of sound waves, any electrons' heat and a film's interfaces are left out.", "known_error": "It usually reads low, and it failed its check on films. For about 55 bulk oxide glasses at room temperature, it gave a median 0.8 of the measured value, and 0.65 to 1.1 for eight in ten. About a quarter of those were measured as diffusivities, which we multiplied by our own heat capacities. For 19 oxide and nitride films the median was 0.8 too, but that range was 0.5 to 1.6, and it predicted the changes between one laboratory's films no better than assuming none. In–Zn and In–Ga–Zn oxides read 0.45 to 0.75, and no oxide of Hf or Zr could be checked. Other temperatures are nearly unchecked, and the cold values can be much lower still, as Si₃N₄'s was at 100 K.", "at_300_k_w_per_m_k": 1.08, "along_x_y_and_z_at_300_k_w_per_m_k": [1.07, 1.08, 1.09], "by_temperature_w_per_m_k": {"100 K": 0.531, "150 K": 0.75, "200 K": 0.9, "250 K": 1.0, "300 K": 1.08, "400 K": 1.18, "500 K": 1.24, "600 K": 1.28}}, "dielectric_response": {"method": "Perturbation theory in r²SCAN+rVV10 by our DFT code, on a shifted 2×2×2 mesh, with the ions' part from the harmonic modes at Γ. One soft mode can dominate that part in a cell.", "known_error": "These weren't themselves checked against measurements. In 356 oxide cells both constants were a median 2% above those of a method in VASP, whose static constant erred by about 25% against measured oxides. That one was 1.6 to 1.8 times too high for five of nine films with much La or Zr, and only 0.4 to 0.6 of the four highest measured constants, those of Nb₂O₅, SrTa₂O₆, LaLuO₃ and a bismuth borate.", "electronic_dielectric_constant": 2.41, "static_dielectric_constant": 6.08, "mean_born_charges_e": {"Mg": 2.02, "O": -1.67, "Si": 3.17}}, "run_times": ["r²SCAN+rVV10 relaxation, perturbation theory with a field and Allen–Feldman sums in our DFT code (99 atoms): 370 s on 16 vCPUs (AMD EPYC)."]}